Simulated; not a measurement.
{"formula": "La3Mg2Au3Al", "space_group": "Amm2", "property": "electric field gradients and quadrupole couplings", "method": {"name": "r²SCAN", "program": "dft", "known_error": "These runs use's own PAW data, which differ from the ground state's."}, "notes": ["The gradients are for atoms at rest. Vzz is the tensor's principal value of largest size. A coupling is the size of eQVzz/h, for the isotope's tabulated quadrupole moment Q (Stone, IAEA, INDC(NDS)-0833, 2021). A site's number counts its element's sites in the structure's order.", "Spin–orbit coupling is left out, which can move the gradients at and beside Au. In our tests it moved some heavy elements' by next to nothing, and Bi's in Bi₂Se₃ by over half."], "caution": "Some of these results are doubtful; see the notes after them.", "structure": {"cell": {"a": 4.201, "b": 13.67, "c": 7.746}, "sites": [["La", "2a", 0, 0, 0], ["La", "4d", 0, 0.206, 0.3622], ["Mg", "4e", 0.5, 0.116, 0.6885], ["Au", "2a", 0, 0, 0.5591], ["Au", "4e", 0.5, 0.1653, 0.0704], ["Al", "2b", 0.5, 0, 0.3401]], "relaxed_in": "r²SCAN", "starting_structure": "a guess, made by putting other elements into another crystal's structure, and relaxing or resizing it with learned potentials"}, "values": {"sites": {"La1": {"Vzz_1e21_V_per_m2": -5.22, "asymmetry": 0.39, "isotope": "139La", "quadrupole_coupling_size_MHz": 26.0, "highest_NQR_line_MHz": 5.48}, "La2": {"Vzz_1e21_V_per_m2": 3.8, "asymmetry": 0.81, "isotope": "139La", "quadrupole_coupling_size_MHz": 19.0, "highest_NQR_line_MHz": 3.78}, "Mg": {"Vzz_1e21_V_per_m2": 0.53, "asymmetry": 0.29, "isotope": "25Mg", "quadrupole_coupling_size_MHz": 2.56, "highest_NQR_line_MHz": 0.757}, "Au1": {"Vzz_1e21_V_per_m2": -5.56, "asymmetry": 0.7, "Vzz_axis": "along c", "isotope": "197Au", "quadrupole_coupling_size_MHz": 73.5, "highest_NQR_line_MHz": 39.6}, "Au2": {"Vzz_1e21_V_per_m2": 35.0, "asymmetry": 0.1, "Vzz_axis": "along a", "isotope": "197Au", "quadrupole_coupling_size_MHz": 463, "highest_NQR_line_MHz": 232}, "Al": {"Vzz_1e21_V_per_m2": 0.46, "asymmetry": 0.47, "isotope": "27Al", "quadrupole_coupling_size_MHz": 1.65, "highest_NQR_line_MHz": 0.475}}}, "ground_state": {"method": "r²SCAN", "program": "dft", "energy_above_hull_meV_per_atom": 6, "magnetic_order": "none"}, "notes_on_the_results": {"notes": ["By Löwdin's projections in the DFT code, Au1's d orbitals hold 9.65 electrons, and dxy + dx²−y² − (dxz + dyz)/2 − dz² is +0.02, with z along the axis of Vzz; Au2's d orbitals hold 9.56 electrons, and dxy + dx²−y² − (dxz + dyz)/2 − dz² is +0.03, with z along the axis of Vzz. These counts move charge from anions to cations, so they compare only between sites with like neighbours, and to about 0.03 electron. A positive imbalance makes Vzz more positive, but uneven p orbitals, which aren't counted, often outweigh it.", "The gradient at Au1 and Au2 is less sure than the known error says. Those of linear gold(I) were 11 to 38% too small, and those of square-planar gold(III) up to 1.9 mm/s off, most of all where the measured one is near zero.", "At La1, La2, Mg and Al, a coarser mesh of k-points may change the gradient by up to a quarter, or by 0.04 × 10²¹ V/m² where it is small.", "Where the asymmetry is near 1, Vzz's sign and axis say little."]}, "run_times": {"this_property": ["r²SCAN single point with electric field gradients (9 atoms, 1,792 k-points): 2.0 min on 4 vCPUs (Intel Xeon).", "r²SCAN single point with electric field gradients on a coarser k-mesh as a check (9 atoms, 960 k-points): 3.4 min on 4 vCPUs (Intel Xeon).", "r²SCAN single point (9 atoms, 420 k-points): 52 s on 4 vCPUs (AMD EPYC).", "Together these used 25 vCPU-minutes."]}}